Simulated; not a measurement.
{"formula": "CsNaB2Cl8", "space_group": "P-3", "property": "Bader charges", "method": {"name": "r²SCAN+rVV10, with Bader's analysis of the density", "program": "our DFT code", "known_error": "In our tests on over 100 crystals, our DFT code's and VASP's mean charges of an element differed by 0.01 e in the median, and by about 0.3 e at most, in perchlorates, where our DFT code's match a calculation with all the electrons."}, "notes": ["A Bader charge is not an oxidation state: in a salt it's usually smaller, and in an alloy it also counts how the atoms share the space.", "Our own script averages the atoms' charges, and gives any maximum of the density on a bond between two like atoms of a non-metal or metalloid to those atoms.", "The remaining notes are on the crystal's structure and ground state.", "The gap of a halide in r²SCAN+rVV10 is typically 25 to 35% too narrow, by our tests."], "structure": {"cell": {"a": 6.093, "c": 9.121}, "sites": [["Cs", "1a", 0, 0, 0], ["Na", "1b", 0, 0, 0.5], ["B", "2d", "1/3", "2/3", 0.2489], ["Cl", "2d", "1/3", "2/3", 0.0454], ["Cl", "6g", 0.0343, 0.3876, 0.315]], "relaxed_in": "r²SCAN+rVV10", "starting_structure": "a calculated one from the Alexandria database"}, "values": {"mean_charges_e": {"Cs": 0.88, "Na": 0.89, "B": 2.04, "Cl": -0.73}, "mean_basin_volumes_Å3": {"Cs": 35.2, "Na": 9.6, "B": 2.5, "Cl": 30.4}}, "ground_state": {"method": "r²SCAN+rVV10", "program": "our DFT code", "energy_above_hull_meV_per_atom": 2, "magnetic_order": "none"}, "run_times": {"this_property": ["Our DFT code, r²SCAN+rVV10 single point with Bader charges (12 atoms, 144 k-points): 38 s on 4 vCPUs (Intel Xeon)."]}}